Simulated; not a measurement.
{"series": "Selective deposition: a layer of SiMe₂(tBu)(NMe₂) [(tert-butyl)(dimethylamino)dimethylsilane] on each surface", "what_changes": "the surface", "about": "These values are gathered from the members' own records, and the series may have further members that aren't given here. A pair of members is compared in the methods that have both. The methods disagree on it if two put it in opposite orders, each by more than any stated margin, and it's otherwise too close to tell if one is within that margin. Signs are counted likewise. A percentage is null where the mean size is within the margin. Agreement between methods doesn't show that they're right.", "quantities": [{"quantity": "the energy of adding the first molecule, in eV", "methods_and_checks": [{"for": ["amorphous Al₂O₃ with 7.2 OH per nm²", "amorphous HfO₂ with 6.7 OH per nm²", "amorphous SiO₂ with 4.1 OH per nm²", "methylated amorphous SiO₂ (a model of SiOCH), with 2.8 Si–CH₃ and 1.4 OH per nm²"], "about": "Plane-wave PAW DFT on slabs in the DFT code, with no zero-point terms. Learned potentials proposed the packings, r²SCAN+rVV10 relaxed them, and any other method is a single point on those. Each energy is that of its own equation, and the full layer is by our own criterion. A lower packing may exist. This method's transition states missed our check against measurements: r²SCAN+rVV10 put 18 of 19, mostly of small molecules on silicon and metals, lower against the gas than experiments do, and was off by 0.38 eV on average (76% of their mean size, or 3.7 decades in a rate at 250 °C), and rev-vdW-DF2 by 0.30 eV (59%). A second check judged r²SCAN+rVV10's mean errors by pass marks that we fixed beforehand. Its measurements are mostly of small molecules, and its desorptions mostly of weakly bound ones, near 200 K. The 55 free-energy barriers to desorption from metals were 22% off, mostly too high, which passes, but is no better than guessing one value for all (rev-vdW-DF2 was 30% off, mostly too low, and misses). Without Au and Ag r²SCAN+rVV10's error is 32%, which would miss. The 31 on bare oxides and graphite were 18% off, which passes (rev-vdW-DF2 was 29% off, and misses). The 20 prefactors of desorption were 1.5 decades off, mostly too high, which only just passes, but is no better than guessing one value for all. The 16 free-energy barriers to a first reaction on metals were 26% off, mostly too low, which misses (rev-vdW-DF2 was 26% off, mostly too low, and misses). The 14 free-energy barriers to a layer's decomposition on metals were 51% off, mostly too high, which misses, and is no better than guessing one value for all (rev-vdW-DF2 was 50% off, and misses). The worst was four times too high, in a perfect layer that left its fragments no free site, and 3 more layers gave no value. The 10 chances that a precursor reacts at a collision were 4.2 decades off, too high in 8, which misses, and is no better than guessing one value for all (rev-vdW-DF2 was 4.0 decades off, too high in 8, and misses). About half of those references are our estimates from the dose that saturates a face, whereas the calculation is for its best site. The 12 chances that H₂ or CH₄ reacts at a collision with a metal were 1.6 decades off, too high in 12, which passes (rev-vdW-DF2 was 1.0 decades off, too high in 10, and passes). The 43 full layers' densities were 27% off, which misses. On metals the outcome was right for 42 of 43 molecules that react on heating, and 18 of 27 that leave whole, which misses. Another 5 of its slowest cases hadn't ended. No rate was checked for a precursor of Mo, Ru or Hf, on a native oxide, or for any precursor on a layer. These are calculated steps on ideal slabs, and no forecast of whether or where a film grows, even where the methods agree. A rule that we built on such steps called 22 of 50 published cases of selective deposition rightly (44%), where always saying “no selectivity” gets 25."}, {"for": ["bare Cu(111)", "bare Mo(110)", "bare Ru(0001)", "bare W(110)"], "about": "Plane-wave PAW DFT on slabs in the DFT code, with no zero-point terms. Learned potentials proposed the packings, r²SCAN+rVV10 relaxed them, and any other method is a single point on those. Each energy is that of its own equation, and the full layer is by our own criterion. A lower packing may exist. This method's transition states missed our check against measurements: r²SCAN+rVV10 put 18 of 19, mostly of small molecules on silicon and metals, lower against the gas than experiments do, and was off by 0.38 eV on average (76% of their mean size, or 3.7 decades in a rate at 250 °C), and rev-vdW-DF2 by 0.30 eV (59%). A second check judged r²SCAN+rVV10's mean errors by pass marks that we fixed beforehand. Its measurements are mostly of small molecules, and its desorptions mostly of weakly bound ones, near 200 K. The 55 free-energy barriers to desorption from metals were 22% off, mostly too high, which passes, but is no better than guessing one value for all (rev-vdW-DF2 was 30% off, mostly too low, and misses). Without Au and Ag r²SCAN+rVV10's error is 32%, which would miss. The 31 on bare oxides and graphite were 18% off, which passes (rev-vdW-DF2 was 29% off, and misses). The 20 prefactors of desorption were 1.5 decades off, mostly too high, which only just passes, but is no better than guessing one value for all. The 16 free-energy barriers to a first reaction on metals were 26% off, mostly too low, which misses (rev-vdW-DF2 was 26% off, mostly too low, and misses). The 14 free-energy barriers to a layer's decomposition on metals were 51% off, mostly too high, which misses, and is no better than guessing one value for all (rev-vdW-DF2 was 50% off, and misses). The worst was four times too high, in a perfect layer that left its fragments no free site, and 3 more layers gave no value. The 10 chances that a precursor reacts at a collision were 4.2 decades off, too high in 8, which misses, and is no better than guessing one value for all (rev-vdW-DF2 was 4.0 decades off, too high in 8, and misses). About half of those references are our estimates from the dose that saturates a face, whereas the calculation is for its best site. The 12 chances that H₂ or CH₄ reacts at a collision with a metal were 1.6 decades off, too high in 12, which passes (rev-vdW-DF2 was 1.0 decades off, too high in 10, and passes). The 43 full layers' densities were 27% off, which misses. On metals the outcome was right for 42 of 43 molecules that react on heating, and 18 of 27 that leave whole, which misses. Another 5 of its slowest cases hadn't ended. No rate was checked for a precursor of Mo, Ru or Hf, on a native oxide, or for any precursor on a layer. The agreement is also counted without RPBE, for lack of a dispersion term. These are calculated steps on ideal slabs, and no forecast of whether or where a film grows, even where the methods agree. A rule that we built on such steps called 22 of 50 published cases of selective deposition rightly (44%), where always saying “no selectivity” gets 25."}], "members": [{"member": "amorphous Al₂O₃ with 7.2 OH per nm²", "note": "SiMe₂(tBu)(NMe₂) + H* → SiC₆H₁₅* + C₂H₇N, up to 1.8 per nm². Its own record lists a doubt.", "r²SCAN+rVV10": -1.3, "rev-vdW-DF2": -1.17, "optB88-vdW": -1.38, "HSE06-D3(BJ)": -1.39, "ωB97M-V": -1.33}, {"member": "amorphous HfO₂ with 6.7 OH per nm²", "note": "SiMe₂(tBu)(NMe₂) + H* → SiC₆H₁₅* + C₂H₇N, up to 1.7 per nm². Its own record lists a doubt.", "r²SCAN+rVV10": -1.1, "rev-vdW-DF2": -0.94, "optB88-vdW": -1.08, "HSE06-D3(BJ)": -1.16, "ωB97M-V": -1.1}, {"member": "amorphous SiO₂ with 4.1 OH per nm²", "note": "SiMe₂(tBu)(NMe₂) + H* → SiC₆H₁₅* + C₂H₇N, up to 2.1 per nm².", "r²SCAN+rVV10": -1.19, "rev-vdW-DF2": -1.12, "optB88-vdW": -1.3, "HSE06-D3(BJ)": -1.28, "ωB97M-V": -1.2}, {"member": "bare Cu(111)", "note": "SiMe₂(tBu)(NMe₂) → SiC₈H₂₀N* + ½ H₂ (scission of one of its C–H bonds), up to 2.7 per nm². Its own record lists a doubt.", "r²SCAN+rVV10": -0.02, "rev-vdW-DF2": 0.16, "optB88-vdW": 0.01, "RPBE": 1.51}, {"member": "bare Mo(110)", "note": "SiMe₂(tBu)(NMe₂) → SiC₈H₂₀N* + ½ H₂ (scission of one of its C–H bonds), up to 2.0 per nm². Its own record lists a doubt.", "r²SCAN+rVV10": -1.51, "rev-vdW-DF2": -1.31, "optB88-vdW": -1.31, "RPBE": 0.66}, {"member": "bare Ru(0001)", "note": "SiMe₂(tBu)(NMe₂) → SiC₈H₂₀N* + ½ H₂ (scission of one of its C–H bonds), up to 1.9 per nm².", "r²SCAN+rVV10": -1.62, "rev-vdW-DF2": -1.28, "optB88-vdW": -1.25, "RPBE": 0.83}, {"member": "bare W(110)", "note": "SiMe₂(tBu)(NMe₂) → SiC₈H₂₀N* + ½ H₂ (scission of one of its C–H bonds), up to 2.0 per nm². Its own record lists a doubt.", "r²SCAN+rVV10": -1.59, "rev-vdW-DF2": -1.33, "optB88-vdW": -1.3, "RPBE": 0.61}, {"member": "methylated amorphous SiO₂ (a model of SiOCH), with 2.8 Si–CH₃ and 1.4 OH per nm²", "note": "SiMe₂(tBu)(NMe₂) + H* → SiC₆H₁₅* + C₂H₇N, up to 0.7 per nm². Its own record lists a doubt.", "r²SCAN+rVV10": -1.1, "rev-vdW-DF2": -1.02, "optB88-vdW": -1.21, "HSE06-D3(BJ)": -1.2, "ωB97M-V": -1.14}], "agreement": {"margin": 0.03, "all methods but RPBE": {"on_each_member's_sign": {"agree": 7, "disagree": 0, "too_close_to_tell": 1}, "on_each_pair's_order": {"agree": 18, "disagree": 5, "too_close_to_tell": 5}}, "all methods": {"on_each_member's_sign": {"agree": 4, "disagree": 3, "too_close_to_tell": 1}, "on_each_pair's_order": {"agree": 18, "disagree": 5, "too_close_to_tell": 5}}, "rev-vdW-DF2 against r²SCAN+rVV10": {"on_each_member's_sign": {"agree": 7, "disagree": 0, "too_close_to_tell": 1}, "on_each_pair's_order": {"agree": 24, "disagree": 0, "too_close_to_tell": 4}, "mean_difference": 0.178, "mean_absolute_difference_as_percent_of_the_mean_size": 15.1, "mean_absolute_difference_in_changes_between_members_as_percent_of_their_mean_size": 20.1}, "optB88-vdW against r²SCAN+rVV10": {"on_each_member's_sign": {"agree": 7, "disagree": 0, "too_close_to_tell": 1}, "on_each_pair's_order": {"agree": 18, "disagree": 5, "too_close_to_tell": 5}, "mean_difference": 0.0763, "mean_absolute_difference_as_percent_of_the_mean_size": 12.8, "mean_absolute_difference_in_changes_between_members_as_percent_of_their_mean_size": 41.4}, "HSE06-D3(BJ) against r²SCAN+rVV10": {"on_each_member's_sign": {"agree": 4, "disagree": 0}, "on_each_pair's_order": {"agree": 5, "disagree": 0, "too_close_to_tell": 1}, "mean_difference": -0.085, "mean_absolute_difference_as_percent_of_the_mean_size": 7.2, "mean_absolute_difference_in_changes_between_members_as_percent_of_their_mean_size": 17.4}, "ωB97M-V against r²SCAN+rVV10": {"on_each_member's_sign": {"agree": 4, "disagree": 0}, "on_each_pair's_order": {"agree": 5, "disagree": 0, "too_close_to_tell": 1}, "mean_difference": -0.02, "mean_absolute_difference_as_percent_of_the_mean_size": 1.7, "mean_absolute_difference_in_changes_between_members_as_percent_of_their_mean_size": 20.3}, "RPBE against r²SCAN+rVV10": {"on_each_member's_sign": {"agree": 0, "disagree": 3, "too_close_to_tell": 1}, "on_each_pair's_order": {"agree": 4, "disagree": 1, "too_close_to_tell": 1}, "mean_difference": 2.09, "mean_absolute_difference_as_percent_of_the_mean_size": 176.2, "mean_absolute_difference_in_changes_between_members_as_percent_of_their_mean_size": 57.2}}}, {"quantity": "the mean energy of adding a molecule, up to the full layer, in eV", "methods_and_checks": [{"for": ["amorphous Al₂O₃ with 7.2 OH per nm²", "amorphous HfO₂ with 6.7 OH per nm²", "amorphous SiO₂ with 4.1 OH per nm²", "methylated amorphous SiO₂ (a model of SiOCH), with 2.8 Si–CH₃ and 1.4 OH per nm²"], "about": "Plane-wave PAW DFT on slabs in the DFT code, with no zero-point terms. Learned potentials proposed the packings, r²SCAN+rVV10 relaxed them, and any other method is a single point on those. Each energy is that of its own equation, and the full layer is by our own criterion. A lower packing may exist. This method's transition states missed our check against measurements: r²SCAN+rVV10 put 18 of 19, mostly of small molecules on silicon and metals, lower against the gas than experiments do, and was off by 0.38 eV on average (76% of their mean size, or 3.7 decades in a rate at 250 °C), and rev-vdW-DF2 by 0.30 eV (59%). A second check judged r²SCAN+rVV10's mean errors by pass marks that we fixed beforehand. Its measurements are mostly of small molecules, and its desorptions mostly of weakly bound ones, near 200 K. The 55 free-energy barriers to desorption from metals were 22% off, mostly too high, which passes, but is no better than guessing one value for all (rev-vdW-DF2 was 30% off, mostly too low, and misses). Without Au and Ag r²SCAN+rVV10's error is 32%, which would miss. The 31 on bare oxides and graphite were 18% off, which passes (rev-vdW-DF2 was 29% off, and misses). The 20 prefactors of desorption were 1.5 decades off, mostly too high, which only just passes, but is no better than guessing one value for all. The 16 free-energy barriers to a first reaction on metals were 26% off, mostly too low, which misses (rev-vdW-DF2 was 26% off, mostly too low, and misses). The 14 free-energy barriers to a layer's decomposition on metals were 51% off, mostly too high, which misses, and is no better than guessing one value for all (rev-vdW-DF2 was 50% off, and misses). The worst was four times too high, in a perfect layer that left its fragments no free site, and 3 more layers gave no value. The 10 chances that a precursor reacts at a collision were 4.2 decades off, too high in 8, which misses, and is no better than guessing one value for all (rev-vdW-DF2 was 4.0 decades off, too high in 8, and misses). About half of those references are our estimates from the dose that saturates a face, whereas the calculation is for its best site. The 12 chances that H₂ or CH₄ reacts at a collision with a metal were 1.6 decades off, too high in 12, which passes (rev-vdW-DF2 was 1.0 decades off, too high in 10, and passes). The 43 full layers' densities were 27% off, which misses. On metals the outcome was right for 42 of 43 molecules that react on heating, and 18 of 27 that leave whole, which misses. Another 5 of its slowest cases hadn't ended. No rate was checked for a precursor of Mo, Ru or Hf, on a native oxide, or for any precursor on a layer. These are calculated steps on ideal slabs, and no forecast of whether or where a film grows, even where the methods agree. A rule that we built on such steps called 22 of 50 published cases of selective deposition rightly (44%), where always saying “no selectivity” gets 25."}, {"for": ["bare Cu(111)", "bare Mo(110)", "bare Ru(0001)", "bare W(110)"], "about": "Plane-wave PAW DFT on slabs in the DFT code, with no zero-point terms. Learned potentials proposed the packings, r²SCAN+rVV10 relaxed them, and any other method is a single point on those. Each energy is that of its own equation, and the full layer is by our own criterion. A lower packing may exist. This method's transition states missed our check against measurements: r²SCAN+rVV10 put 18 of 19, mostly of small molecules on silicon and metals, lower against the gas than experiments do, and was off by 0.38 eV on average (76% of their mean size, or 3.7 decades in a rate at 250 °C), and rev-vdW-DF2 by 0.30 eV (59%). A second check judged r²SCAN+rVV10's mean errors by pass marks that we fixed beforehand. Its measurements are mostly of small molecules, and its desorptions mostly of weakly bound ones, near 200 K. The 55 free-energy barriers to desorption from metals were 22% off, mostly too high, which passes, but is no better than guessing one value for all (rev-vdW-DF2 was 30% off, mostly too low, and misses). Without Au and Ag r²SCAN+rVV10's error is 32%, which would miss. The 31 on bare oxides and graphite were 18% off, which passes (rev-vdW-DF2 was 29% off, and misses). The 20 prefactors of desorption were 1.5 decades off, mostly too high, which only just passes, but is no better than guessing one value for all. The 16 free-energy barriers to a first reaction on metals were 26% off, mostly too low, which misses (rev-vdW-DF2 was 26% off, mostly too low, and misses). The 14 free-energy barriers to a layer's decomposition on metals were 51% off, mostly too high, which misses, and is no better than guessing one value for all (rev-vdW-DF2 was 50% off, and misses). The worst was four times too high, in a perfect layer that left its fragments no free site, and 3 more layers gave no value. The 10 chances that a precursor reacts at a collision were 4.2 decades off, too high in 8, which misses, and is no better than guessing one value for all (rev-vdW-DF2 was 4.0 decades off, too high in 8, and misses). About half of those references are our estimates from the dose that saturates a face, whereas the calculation is for its best site. The 12 chances that H₂ or CH₄ reacts at a collision with a metal were 1.6 decades off, too high in 12, which passes (rev-vdW-DF2 was 1.0 decades off, too high in 10, and passes). The 43 full layers' densities were 27% off, which misses. On metals the outcome was right for 42 of 43 molecules that react on heating, and 18 of 27 that leave whole, which misses. Another 5 of its slowest cases hadn't ended. No rate was checked for a precursor of Mo, Ru or Hf, on a native oxide, or for any precursor on a layer. The agreement is also counted without RPBE, for lack of a dispersion term. These are calculated steps on ideal slabs, and no forecast of whether or where a film grows, even where the methods agree. A rule that we built on such steps called 22 of 50 published cases of selective deposition rightly (44%), where always saying “no selectivity” gets 25."}], "members": [{"member": "amorphous Al₂O₃ with 7.2 OH per nm²", "note": "SiMe₂(tBu)(NMe₂) + H* → SiC₆H₁₅* + C₂H₇N, up to 1.8 per nm². Its own record lists a doubt.", "r²SCAN+rVV10": -1.26, "rev-vdW-DF2": -1.14, "optB88-vdW": -1.37, "HSE06-D3(BJ)": -1.34, "ωB97M-V": -1.3}, {"member": "amorphous HfO₂ with 6.7 OH per nm²", "note": "SiMe₂(tBu)(NMe₂) + H* → SiC₆H₁₅* + C₂H₇N, up to 1.7 per nm². Its own record lists a doubt.", "r²SCAN+rVV10": -1.16, "rev-vdW-DF2": -1.0, "optB88-vdW": -1.23, "HSE06-D3(BJ)": -1.3, "ωB97M-V": -1.23}, {"member": "amorphous SiO₂ with 4.1 OH per nm²", "note": "SiMe₂(tBu)(NMe₂) + H* → SiC₆H₁₅* + C₂H₇N, up to 2.1 per nm².", "r²SCAN+rVV10": -0.99, "rev-vdW-DF2": -0.89, "optB88-vdW": -1.14, "HSE06-D3(BJ)": -1.07, "ωB97M-V": -1.05}, {"member": "bare Cu(111)", "note": "SiMe₂(tBu)(NMe₂) → SiC₈H₂₀N* + ½ H₂ (scission of one of its C–H bonds), up to 2.7 per nm². Its own record lists a doubt.", "r²SCAN+rVV10": -0.03, "rev-vdW-DF2": 0.13, "optB88-vdW": -0.14, "RPBE": 1.98}, {"member": "bare Mo(110)", "note": "SiMe₂(tBu)(NMe₂) → SiC₈H₂₀N* + ½ H₂ (scission of one of its C–H bonds), up to 2.0 per nm². Its own record lists a doubt.", "r²SCAN+rVV10": -1.46, "rev-vdW-DF2": -1.27, "optB88-vdW": -1.36, "RPBE": 0.96}, {"member": "bare Ru(0001)", "note": "SiMe₂(tBu)(NMe₂) → SiC₈H₂₀N* + ½ H₂ (scission of one of its C–H bonds), up to 1.9 per nm².", "r²SCAN+rVV10": -1.46, "rev-vdW-DF2": -1.14, "optB88-vdW": -1.19, "RPBE": 1.24}, {"member": "bare W(110)", "note": "SiMe₂(tBu)(NMe₂) → SiC₈H₂₀N* + ½ H₂ (scission of one of its C–H bonds), up to 2.0 per nm². Its own record lists a doubt.", "r²SCAN+rVV10": -1.4, "rev-vdW-DF2": -1.16, "optB88-vdW": -1.26, "RPBE": 1.06}, {"member": "methylated amorphous SiO₂ (a model of SiOCH), with 2.8 Si–CH₃ and 1.4 OH per nm²", "note": "SiMe₂(tBu)(NMe₂) + H* → SiC₆H₁₅* + C₂H₇N, up to 0.7 per nm². Its own record lists a doubt.", "r²SCAN+rVV10": -1.1, "rev-vdW-DF2": -1.02, "optB88-vdW": -1.21, "HSE06-D3(BJ)": -1.2, "ωB97M-V": -1.14}], "agreement": {"margin": 0.03, "all methods but RPBE": {"on_each_member's_sign": {"agree": 7, "disagree": 1}, "on_each_pair's_order": {"agree": 19, "disagree": 4, "too_close_to_tell": 5}}, "all methods": {"on_each_member's_sign": {"agree": 4, "disagree": 4}, "on_each_pair's_order": {"agree": 19, "disagree": 4, "too_close_to_tell": 5}}, "rev-vdW-DF2 against r²SCAN+rVV10": {"on_each_member's_sign": {"agree": 7, "disagree": 0, "too_close_to_tell": 1}, "on_each_pair's_order": {"agree": 23, "disagree": 0, "too_close_to_tell": 5}, "mean_difference": 0.171, "mean_absolute_difference_as_percent_of_the_mean_size": 15.5, "mean_absolute_difference_in_changes_between_members_as_percent_of_their_mean_size": 19.4}, "optB88-vdW against r²SCAN+rVV10": {"on_each_member's_sign": {"agree": 7, "disagree": 0, "too_close_to_tell": 1}, "on_each_pair's_order": {"agree": 19, "disagree": 4, "too_close_to_tell": 5}, "mean_difference": -0.005, "mean_absolute_difference_as_percent_of_the_mean_size": 12.0, "mean_absolute_difference_in_changes_between_members_as_percent_of_their_mean_size": 36.4}, "HSE06-D3(BJ) against r²SCAN+rVV10": {"on_each_member's_sign": {"agree": 4, "disagree": 0}, "on_each_pair's_order": {"agree": 6, "disagree": 0}, "mean_difference": -0.1, "mean_absolute_difference_as_percent_of_the_mean_size": 8.9, "mean_absolute_difference_in_changes_between_members_as_percent_of_their_mean_size": 23.0}, "ωB97M-V against r²SCAN+rVV10": {"on_each_member's_sign": {"agree": 4, "disagree": 0}, "on_each_pair's_order": {"agree": 6, "disagree": 0}, "mean_difference": -0.0525, "mean_absolute_difference_as_percent_of_the_mean_size": 4.7, "mean_absolute_difference_in_changes_between_members_as_percent_of_their_mean_size": 12.6}, "RPBE against r²SCAN+rVV10": {"on_each_member's_sign": {"agree": 0, "disagree": 3, "too_close_to_tell": 1}, "on_each_pair's_order": {"agree": 4, "disagree": 1, "too_close_to_tell": 1}, "mean_difference": 2.4, "mean_absolute_difference_as_percent_of_the_mean_size": 220.5, "mean_absolute_difference_in_changes_between_members_as_percent_of_their_mean_size": 48.5}}}]}